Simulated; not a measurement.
{"formula": "ZrReSi", "space_group": "P-62m", "property": "optical response and colour of a metal", "method": {"name": "r²SCAN", "program": "dft", "known_error": "In our tests on 21 metals, its reflectance near 633 nm missed the measured one by 4 percentage points in the median, but by 19 to 28 in copper, TiN and AuAl₂, and in an earlier test by 38 in VN."}, "notes": ["The spectrum is that of independent particles, without local fields or spin–orbit coupling. The free electrons' damping isn't calculated, but taken as 0.1 eV. The transitions between bands are smeared by 0.1 eV, and their lifetimes, which would smooth peaks and dips, are left out.", "A reflectance is a flat surface's at normal incidence, and the colour is that of its mirror reflection in daylight. They and ε are means over polarisations. The film is free-standing and has that mean ε, and the sunlight is AM1.5G. The sphere is far smaller than the wavelength, and a value for a range is a mean over photon energy. The dip is the lowest clear local minimum from 390 to 750 nm, and its place is only rough.", "The lowest plasmon is taken as the first energy at which ε₁ rises through zero with an ε₂ under 2, or under 5 if that zero is sharp. The strongest peak of energy loss can lie far higher. Over 8 eV ε₁ often grazes zero, so the plasmon can be many eV wide, and another zero could have counted. Its energy hasn't been tested against measurement."], "values": {"unscreened_plasma_energy_of_free_electrons_eV": 2.27, "least_unscreened_plasma_energy_over_polarisations_eV": 1.75, "polarisation_of_plasmon_and_onset": "along c", "lowest_plasmon_eV": 20.9, "interband_onset_eV": null, "reflectance_percent": {"450 nm": 54, "550 nm": 53, "633 nm": 51, "650 nm": 51}, "permittivity_at_633_nm": {"ε1": 25, "ε2": 21}, "dip_in_reflectance": {"wavelength_nm": 430, "reflectance_percent": 50}, "interband_ε2": {"0.5 eV": 24, "0.75 eV": 11, "1 eV": 15, "1.25 eV": 12, "1.5 eV": 15, "2 eV": 22, "3 eV": 22, "5 eV": 12}, "colour_CIELAB": {"L*": 78, "a*": -1, "b*": -1, "C*": 1}, "sunlight_absorbed_by_an_opaque_piece_percent": 50, "daylight_through_a_10_nm_film_percent": 15, "width_of_hyperbolic_range_eV": 0.0, "absorption_of_a_small_sphere_in_water_um2_per_um3": {"400 to 700 nm": 6.9, "700 to 1350 nm": 2.5}, "mean_interband_ε2_from_800_to_2500_nm": 14}, "structure": {"cell": {"a": 6.972, "c": 3.423}, "sites": [["Zr", "3f", 0.4035, 0, 0], ["Re", "3g", 0.7461, 0, 0.5], ["Si", "1a", 0, 0, 0], ["Si", "2d", "1/3", "2/3", 0.5]], "relaxed_in": "r²SCAN", "starting_structure": "a calculated one from the Materials Project"}, "ground_state": {"method": "r²SCAN", "program": "dft", "energy_above_hull_meV_per_atom": 0, "magnetic_order": "none"}, "notes_on_the_results": {"notes": ["The free electrons' plasma energy is 2.27 eV (1.8 across c and 3.1 along c). The plasmon is given for light polarised along c, where the crystal conducts best. That polarisation's ε₁ first rises through zero at 0.63 eV, but with an ε₂ of 17 that is too damped to count as a plasmon. The lowest zero that is sharp, or has little loss, is the plasmon at 20.90 eV.", "Up to 8 eV, the mean ε₂ of the transitions between bands has local peaks of 29 at 2.6 eV and 27 at 3.5 eV. For light polarised along c, the ε₂ of the transitions between bands is already over 1 at 0.3 eV, the lowest energy that is looked at, so no onset is given. A clear window, in which it stays under 1 just above the plasmon, is looked for only where the plasmon lies under 5 eV.", "At 633 nm, depending on the polarisation, it reflects 52% across c and 49% along c, a contrast of 3 points.", "The absorption of a small sphere of it in water has no strong, clear peak between 0.5 and 5 eV, but rises to 46 μm² per μm³ by 5 eV. The sphere's plasmon needs ε₁ near −3.5 and a small ε₂.", "From 6.19 eV to 6.45 eV, ε₁ is negative for one polarisation and positive for another, and that is the widest of several such stretches. But to count as hyperbolic it has to be larger in size than ε₂ in both, and no such range is 0.05 eV wide. Within that stretch it comes nearest at 6.32 eV, where ε is 0.47 + 9.4i across c and −0.88 + 7.7i along c."]}, "run_times": {"this_property": ["r²SCAN single point with independent-particle optics (9 atoms, 637 k-points, 74 empty bands): 20 min on 4 vCPUs (AMD EPYC)."]}}